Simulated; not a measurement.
{"formula": "NpTeO6", "space_group": "R-3", "property": "Mössbauer parameters", "of": {"nucleus": "237Np"}, "method": {"name": "r²SCAN", "program": "dft", "known_error": "In our tests its isomer shifts missed 6 measured ones by 6 mm/s on average, of a range of 92."}, "notes": ["The parameters are for atoms at rest. They are calculated with harder PAW data than usual. Velocities are for the γ ray of 59.54 keV. The coupling is eQVzz, for the ground level's tabulated quadrupole moment Q of +3886 mb (Stone, IAEA, INDC(NDS)-0833, 2021).", "The isomer shift is against NpAl₂, from the density at the nucleus by a straight line that is fitted to the measured shifts of 6 sites. So few sites, of which only one is in a metal, make the known error itself unsure. The one of Np(VI) was missed by 16 mm/s when it was left out of the fit. We haven't compared this nucleus's calculated couplings with measured ones.", "Spin–orbit coupling is left out, which can move the gradients at and beside Np and Te. In our tests it moved some heavy elements' by next to nothing, and Bi's in Bi₂Se₃ by over half.", "The gradients are those of the magnetic state, whose order, uneven filling of the orbitals or slight distortion can give a site a gradient or an asymmetry that the structure's symmetry forbids.", "The line was fitted to shifts from −57 to +35 mm/s, so one outside that range may be further off.", "The remaining notes are on the crystal's structure and ground state.", "A partly filled 5f shell has several states in r²SCAN, and a calculation can end in one that is up to 0.1 eV per atom above the lowest, with another gap and another ranking of the magnetic orders.", "The ground state's moments on neptunium are the spins alone, without the orbital moments that spin–orbit coupling brings. The real moments on neptunium, and their order, may be quite different, or they may vanish.", "r²SCAN puts the filled 5f levels of neptunium too high and the empty ones too low, so the real gap may be much wider than r²SCAN's, as it was by 1.5 to 2 eV in our tests of three dioxides.", "With spin–orbit coupling a gap in r²SCAN is usually too narrow, so it needn't be nearer the real one than the gap without.", "r²SCAN can choose the wrong magnetic order, or give one to a crystal that really has none."], "values": {"sites": {"Np": {"isomer_shift_mm_per_s": -60, "quadrupole_coupling_mm_per_s": null}}}, "structure": {"cell": {"a": 5.31, "c": 13.77}, "sites": [["Np", "3a", 0, 0, 0], ["Te", "3b", 0, 0, 0.5], ["O", "18f", 0.0127, 0.4071, 0.247]], "relaxed_in": "r²SCAN", "starting_structure": "a guess, made by putting other elements into another crystal's structure, and relaxing or resizing it with learned potentials"}, "ground_state": {"method": "r²SCAN", "program": "dft", "energy_above_hull_meV_per_atom": 9, "magnetic_order": "antiferromagnetic"}, "notes_on_the_results": {"notes": ["At Np the calculation gives a quadrupole coupling eQVzz of −30.61 mm/s, from Vzz = −15.6 along c and η = 0, with Vzz in 10²¹ V/m².", "No quadrupole coupling is given as a value, since the f shell may be partly filled, and this calculation can't be relied on for which of its orbitals are filled.", "No hyperfine field is given, since at Np it usually comes mostly from the 5f electrons' orbital moment, which needs spin–orbit coupling."]}, "run_times": {"this_property": ["r²SCAN single point with electric field gradients (16 atoms, 196 k-points, spin-polarised, 800 eV cutoff): 28 s on 16 vCPUs (AMD EPYC)."]}}